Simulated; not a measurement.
{"material": "LaScO₃/LaAl₀.₂₅Sc₀.₇₅O₃ on LaAl₀.₂₅Sc₀.₇₅O₃(001)", "family": "junctions of perovskite oxides", "design": {"substrate": "LaAl0.25Sc0.75O3", "face": "001", "first": "LaScO3", "second": "LaAl0.25Sc0.75O3"}, "junction": "LaScO₃/LaAl₀.₂₅Sc₀.₇₅O₃ on LaAl₀.₂₅Sc₀.₇₅O₃(001)", "structure": "perovskite", "substrate": "LaAl₀.₂₅Sc₀.₇₅O₃", "face": "(001)", "method": {"program": "dft", "version": "0.2.0 for most permittivities and relaxations of superlattices", "settings": "PAW at 520 eV. Each layer is relaxed in r²SCAN as a strained bulk crystal. Its band edges are those of a dielectric-dependent hybrid, which is PBE0 with its share of exact exchange set once to the inverse of the layer's electronic permittivity in r²SCAN. r²SCAN adds the shifts from a finer k-mesh and from spin–orbit coupling. The potentials at the atoms of an r²SCAN superlattice line up the two layers, whose middles are held while the interfaces relax, and the barriers are the mean of its two interfaces'."}, "check_against_measurements": {"summary": "The barrier for holes was compared with five measured junctions (Schafranek et al., 2011; Treske et al., 2015; Baniecki et al., 2017; Kim et al., 2019; Hoffmann et al., 2026), which are too few for a verdict. Two of the five are photoemission values that their authors think 0.3 and 0.4 eV too small, and two more junctions were left out since laboratories disagree. Its mean error was 0.58 eV in a value, more than the measured values' mean size of 0.34 eV, and 0.43 eV in a change between two junctions, which beats predicting no change (0.73 eV) only through one of the five. Two barriers calculated as 1.1 eV were measured as 0.16 and 0.30 eV, and one calculated as −0.54 eV as 0.15 eV. HSE06, which hadn't been chosen beforehand, did better on the same five, with 0.37 eV in a value and 0.16 eV in a change. The barrier for electrons did worse than predicting no change, with a mean error of 1.2 eV on six junctions, whose values were derived from valence offsets and gaps, or from tunnelling fits that their authors call underestimates (Kim et al., 2017 and 2019; Cho et al., 2021). Alloys and the gaps are unchecked.", "properties": {"barrier for holes": {"bar": "missed, with too few cases, an error in a change of 0.43 eV, against a bar of 0.35 and 0.73 for predicting no change, and an error in a value of 0.58 eV, against a bar of 0.17", "least_change_taken_as_resolved": "0.75 eV"}}, "failed": {"barrier for electrons": "an error in a change of 0.83 eV, against a bar of 0.13 and 0.27 for predicting no change"}}, "warnings": "An alloy is one small ordered cell, the interfaces are undoped, and the atoms don't vibrate. Whether a layer could be grown, or would relax its strain, separate or take another structure, is untested. Each bulk layer keeps a centre of inversion, so a ferroelectric is calculated unpolarised. The superlattice's free planes can polarise. In five junctions with a titanate, barring their moves in the plane changed the r²SCAN line-up by up to 0.05 eV. Relaxed in the DFT code's r²SCAN, eleven alloys' lattice constants lay from 0.1% below to 0.8% above the interpolated ones, so an alloy's strains can be out by that much. Two B cations in equal amounts are in rock-salt order, whose gap may be far from a random alloy's. The layers share an AO plane at one interface and a BO₂ plane at the other, and the barriers are the mean of the two. Those planes leave no charge even where the cations' valences differ, so any electron gas is left out.", "definitions": "The barrier for electrons is the second layer's conduction edge less the first's, and that for holes is the first's valence edge less the second's. Of the four methods, the last is the result, and the only one that the check against measurements speaks of. The substrate only sets the lattice in the plane. Strain is positive under tension, against a lattice that in an alloy is interpolated linearly between calculated ones.", "barriers_from_the_first_layer_into_the_second_eV": {"r²SCAN": {"electrons": 0.103, "holes": -0.042}, "HSE06": {"electrons": 0.08, "holes": -0.035}, "dielectric-dependent hybrid": {"electrons": 0.102, "holes": -0.018}, "that hybrid with spin–orbit coupling": {"electrons": 0.102, "holes": -0.019}}, "calculated_alignment": "between straddling and staggered, as one barrier is under 0.1 eV", "layers": [{"material": "LaScO₃", "is_an_ordered_model_of_an_alloy": false, "strains_along_the_cell_vectors_in_the_plane_percent": [-1.62, -1.62], "principal_strains_in_the_plane_percent": [-1.62, -1.62], "strain_along_the_growth_percent": 1.28, "mean_bonds_A": {"Sc–O": 2.09}, "mean_B_O_B_angles_degrees": {"in the plane": 148.6, "across the plane": 149.8}, "electronic_permittivity_r2scan": 4.65, "share_of_exact_exchange": 0.215, "orbitals_of_the_edges_r2scan": {"valence": {"O 2p": 0.959, "La 5p": 0.011, "La 5d": 0.019, "La 4f": 0.006}, "conduction": {"O 2p": 0.025, "Sc 3d": 0.631, "La 5d": 0.108, "La 4f": 0.235}}, "gap_eV": {"r²SCAN": 4.48, "HSE06": 5.815, "dielectric-dependent hybrid": 6.202, "that hybrid with spin–orbit coupling": 6.201}, "structure_before_relaxing_A": {"symbols": ["O", "O", "O", "O", "O", "O", "O", "O", "O", "O", "O", "O", "Sc", "Sc", "Sc", "Sc", "La", "La", "La", "La"], "cell": [[5.64, 0.0, 0.0], [0.0, 5.64, 0.0], [0.0, 0.0, 8.186945]], "positions": [[1.269, 1.551, -0.204691], [4.089, 1.269, 0.204691], [1.551, 4.371, -0.204691], [4.371, 4.089, 0.204691], [0.281976, 0.0, 2.046736], [2.538024, 2.82, 2.046736], [1.269, 1.551, 4.298163], [4.089, 1.269, 3.888782], [1.551, 4.371, 4.298163], [4.371, 4.089, 3.888782], [-0.281976, 0.0, 6.140209], [3.101976, 2.82, 6.140209], [0.0, 0.0, 0.0], [2.82, 2.82, 0.0], [0.0, 0.0, 4.093473], [2.82, 2.82, 4.093473], [2.82, 0.0, 2.046736], [0.0, 2.82, 2.046736], [2.82, 0.0, 6.140209], [0.0, 2.82, 6.140209]]}, "structure_after_relaxing_A": {"symbols": ["O", "O", "O", "O", "O", "O", "O", "O", "O", "O", "O", "O", "Sc", "Sc", "Sc", "Sc", "La", "La", "La", "La"], "cell": [[5.64, 0.0, 0.0], [0.0, 5.64, 0.0], [0.0, 0.0, 8.210671]], "positions": [[1.154044, 1.669807, 7.784832], [3.974044, 1.150193, 0.425839], [1.665956, 4.489807, 7.784832], [4.485956, 3.970193, 0.425839], [0.533564, 0.150852, 2.052668], [2.286436, 2.970852, 2.052668], [1.154044, 1.669807, 4.531175], [3.974044, 1.150193, 3.679496], [1.665956, 4.489807, 4.531175], [4.485956, 3.970193, 3.679496], [5.106436, -0.150852, 6.158003], [3.353564, 2.669148, 6.158003], [0.0, 0.0, 0.0], [2.82, 2.82, 0.0], [0.0, 0.0, 4.105336], [2.82, 2.82, 4.105336], [2.879982, -0.216243, 2.052668], [-0.059982, 2.603757, 2.052668], [2.760018, 0.216243, 6.158003], [0.059982, 3.036243, 6.158003]]}}, {"material": "LaAl₀.₂₅Sc₀.₇₅O₃", "is_an_ordered_model_of_an_alloy": true, "strains_along_the_cell_vectors_in_the_plane_percent": [0.0, 0.0], "principal_strains_in_the_plane_percent": [0.0, 0.0], "strain_along_the_growth_percent": 0.23, "mean_bonds_A": {"Al–O": 1.954, "Sc–O": 2.088}, "mean_B_O_B_angles_degrees": {"in the plane": 152.9, "across the plane": 152.3}, "electronic_permittivity_r2scan": 4.59, "share_of_exact_exchange": 0.218, "orbitals_of_the_edges_r2scan": {"valence": {"O 2p": 0.973, "La 5p": 0.009, "La 5d": 0.009}, "conduction": {"O 2p": 0.034, "Sc 3d": 0.549, "La 5d": 0.137, "La 4f": 0.278}}, "gap_eV": {"r²SCAN": 4.541, "HSE06": 5.86, "dielectric-dependent hybrid": 6.285, "that hybrid with spin–orbit coupling": 6.285}, "structure_before_relaxing_A": {"symbols": ["O", "O", "O", "O", "O", "O", "O", "O", "O", "O", "O", "O", "Al", "Sc", "Sc", "Sc", "La", "La", "La", "La"], "cell": [[5.64, 0.0, 0.0], [0.0, 5.64, 0.0], [0.0, 0.0, 7.977]], "positions": [[1.269, 1.551, -0.199404], [4.089, 1.269, 0.199404], [1.551, 4.371, -0.199404], [4.371, 4.089, 0.199404], [0.28203, 0.0, 1.99425], [2.53797, 2.82, 1.99425], [1.269, 1.551, 4.187904], [4.089, 1.269, 3.789096], [1.551, 4.371, 4.187904], [4.371, 4.089, 3.789096], [-0.28203, 0.0, 5.98275], [3.10203, 2.82, 5.98275], [0.0, 0.0, 0.0], [2.82, 2.82, 0.0], [0.0, 0.0, 3.9885], [2.82, 2.82, 3.9885], [2.82, 0.0, 1.99425], [0.0, 2.82, 1.99425], [2.82, 0.0, 5.98275], [0.0, 2.82, 5.98275]]}, "structure_after_relaxing_A": {"symbols": ["O", "O", "O", "O", "O", "O", "O", "O", "O", "O", "O", "O", "Al", "Sc", "Sc", "Sc", "La", "La", "La", "La"], "cell": [[5.64, 0.0, 0.0], [0.0, 5.64, 0.0], [0.018824, 0.005232, 7.995692]], "positions": [[1.213086, 1.517707, 7.656322], [4.145431, 1.196896, 0.34441], [1.513392, 4.448336, 7.651282], [4.445738, 4.127525, 0.33937], [0.472968, 0.108591, 1.899562], [2.336856, 2.951239, 1.987768], [1.129073, 1.701885, 4.362099], [3.953191, 1.118652, 3.612327], [1.705633, 4.526579, 4.383365], [4.529751, 3.943347, 3.633592], [5.185856, -0.103359, 6.096129], [3.321968, 2.693993, 6.007923], [0.0, 0.0, -0.0], [2.82, 2.82, -0.0], [0.009412, 0.002616, 3.997846], [2.829412, 2.822616, 3.997846], [2.864628, -0.172461, 1.95021], [-0.032105, 2.62513, 1.949117], [2.794196, 0.177693, 6.045481], [0.050929, 3.020101, 6.046574]]}}], "superlattice": {"thicknesses_A": {"LaAl₀.₂₅Sc₀.₇₅O₃": 22.0, "LaScO₃": 26.7}, "atoms_held": [1, 3, 6, 8, 11, 14, 17, 20, 23, 26, 29, 31, 34, 36, 39, 42, 45, 48, 51, 53, 56, 59, 63, 66, 70, 73, 76, 79, 82, 85, 89, 92, 95, 98, 102, 105, 108, 111, 115, 118], "structure_before_relaxing_A": {"symbols": ["O", "O", "O", "O", "O", "O", "O", "O", "O", "O", "O", "O", "O", "O", "O", "O", "O", "O", "O", "O", "O", "O", "O", "O", "O", "O", "O", "O", "O", "O", "O", "O", "O", "Al", "Al", "Al", "Sc", "Sc", "Sc", "Sc", "Sc", "Sc", "Sc", "Sc", "La", "La", "La", "La", "La", "La", "La", "La", "La", "La", "La", "O", "O", "O", "O", "O", "O", "O", "O", "O", "O", "O", "O", "O", "O", "O", "O", "O", "O", "O", "O", "O", "O", "O", "O", "O", "O", "O", "O", "O", "O", "O", "O", "O", "O", "O", "O", "O", "O", "O", "Sc", "Sc", "Sc", "Sc", "Sc", "Sc", "Sc", "Sc", "Sc", "Sc", "Sc", "Sc", "Sc", "La", "La", "La", "La", "La", "La", "La", "La", "La", "La", "La", "La", "La"], "cell": [[5.64, 0.0, 0.0], [0.0, 5.64, 0.0], [0.051766, 0.014388, 48.672834]], "positions": [[1.246028, 1.526863, 48.333464], [1.213086, 1.517707, 7.656322], [1.23191, 1.522939, 15.652014], [4.164255, 1.202128, 8.340102], [4.183079, 1.20736, 16.335794], [1.546334, 4.457492, 48.328424], [1.513392, 4.448336, 7.651282], [1.532216, 4.453568, 15.646974], [4.464562, 4.132757, 8.335062], [4.483386, 4.137989, 16.330754], [0.472968, 0.108591, 1.899562], [0.491792, 0.113823, 9.895254], [0.510616, 0.119055, 17.890946], [2.336856, 2.951239, 1.987768], [2.35568, 2.956471, 9.98346], [2.374504, 2.961703, 17.979152], [1.129073, 1.701885, 4.362099], [1.147897, 1.707117, 12.357791], [1.166721, 1.712349, 20.353483], [3.953191, 1.118652, 3.612327], [3.972015, 1.123884, 11.608019], [3.990839, 1.129116, 19.603711], [1.705633, 4.526579, 4.383365], [1.724457, 4.531811, 12.379057], [1.743281, 4.537043, 20.374749], [4.529751, 3.943347, 3.633592], [4.548575, 3.948579, 11.629284], [4.567399, 3.953811, 19.624976], [5.185856, 5.536641, 6.096129], [5.20468, 5.541873, 14.091821], [3.321968, 2.693993, 6.007923], [3.340792, 2.699225, 14.003615], [3.359616, 2.704457, 21.999307], [0.0, 0.0, 0.0], [0.018824, 0.005232, 7.995692], [0.037648, 0.010464, 15.991384], [2.838824, 2.825232, 7.995692], [2.857648, 2.830464, 15.991384], [0.009412, 0.002616, 3.997846], [0.028236, 0.007848, 11.993538], [0.04706, 0.01308, 19.98923], [2.829412, 2.822616, 3.997846], [2.848236, 2.827848, 11.993538], [2.86706, 2.83308, 19.98923], [2.864628, 5.467539, 1.95021], [2.883452, 5.472771, 9.945902], [2.902276, 5.478003, 17.941594], [5.607895, 2.62513, 1.949117], [5.626719, 2.630362, 9.944809], [5.645543, 2.635594, 17.940501], [2.794196, 0.177693, 6.045481], [2.81302, 0.182925, 14.041173], [0.050929, 3.020101, 6.046574], [0.069753, 3.025333, 14.042266], [0.088577, 3.030565, 22.037958], [1.20581, 1.684195, 23.614982], [1.20581, 1.684195, 31.825653], [1.20581, 1.684195, 40.036324], [4.02581, 1.164581, 24.46666], [4.02581, 1.164581, 32.677331], [4.02581, 1.164581, 40.888002], [3.974044, 1.150193, 0.425839], [1.717722, 4.504195, 23.614982], [1.717722, 4.504195, 31.825653], [1.717722, 4.504195, 40.036324], [4.537722, 3.984581, 24.46666], [4.537722, 3.984581, 32.677331], [4.537722, 3.984581, 40.888002], [4.485956, 3.970193, 0.425839], [0.58533, 0.16524, 26.093489], [0.58533, 0.16524, 34.30416], [0.58533, 0.16524, 42.514831], [2.338202, 2.98524, 26.093489], [2.338202, 2.98524, 34.30416], [2.338202, 2.98524, 42.514831], [1.20581, 1.684195, 28.571996], [1.20581, 1.684195, 36.782667], [1.20581, 1.684195, 44.993338], [4.02581, 1.164581, 27.720317], [4.02581, 1.164581, 35.930988], [4.02581, 1.164581, 44.141659], [1.717722, 4.504195, 28.571996], [1.717722, 4.504195, 36.782667], [1.717722, 4.504195, 44.993338], [4.537722, 3.984581, 27.720317], [4.537722, 3.984581, 35.930988], [4.537722, 3.984581, 44.141659], [5.158202, 5.503536, 21.988153], [5.158202, 5.503536, 30.198824], [5.158202, 5.503536, 38.409495], [5.158202, 5.503536, 46.620166], [3.40533, 2.683536, 30.198824], [3.40533, 2.683536, 38.409495], [3.40533, 2.683536, 46.620166], [0.051766, 0.014388, 24.040821], [0.051766, 0.014388, 32.251492], [0.051766, 0.014388, 40.462163], [2.871766, 2.834388, 24.040821], [2.871766, 2.834388, 32.251492], [2.871766, 2.834388, 40.462163], [2.82, 2.82, -0.0], [0.051766, 0.014388, 28.146157], [0.051766, 0.014388, 36.356828], [0.051766, 0.014388, 44.567499], [2.871766, 2.834388, 28.146157], [2.871766, 2.834388, 36.356828], [2.871766, 2.834388, 44.567499], [2.931748, 5.438145, 26.093489], [2.931748, 5.438145, 34.30416], [2.931748, 5.438145, 42.514831], [5.631784, 2.618145, 26.093489], [5.631784, 2.618145, 34.30416], [5.631784, 2.618145, 42.514831], [2.811784, 0.230631, 21.988153], [2.811784, 0.230631, 30.198824], [2.811784, 0.230631, 38.409495], [2.811784, 0.230631, 46.620166], [0.111748, 3.050631, 30.198824], [0.111748, 3.050631, 38.409495], [0.111748, 3.050631, 46.620166]]}, "structure_after_relaxing_A": {"symbols": ["O", "O", "O", "O", "O", "O", "O", "O", "O", "O", "O", "O", "O", "O", "O", "O", "O", "O", "O", "O", "O", "O", "O", "O", "O", "O", "O", "O", "O", "O", "O", "O", "O", "Al", "Al", "Al", "Sc", "Sc", "Sc", "Sc", "Sc", "Sc", "Sc", "Sc", "La", "La", "La", "La", "La", "La", "La", "La", "La", "La", "La", "O", "O", "O", "O", "O", "O", "O", "O", "O", "O", "O", "O", "O", "O", "O", "O", "O", "O", "O", "O", "O", "O", "O", "O", "O", "O", "O", "O", "O", "O", "O", "O", "O", "O", "O", "O", "O", "O", "O", "Sc", "Sc", "Sc", "Sc", "Sc", "Sc", "Sc", "Sc", "Sc", "Sc", "Sc", "Sc", "Sc", "La", "La", "La", "La", "La", "La", "La", "La", "La", "La", "La", "La", "La"], "cell": [[5.64, 0.0, 0.0], [0.0, 5.64, 0.0], [0.051766, 0.014388, 48.672834]], "positions": [[1.246449, 1.528572, 48.285171], [1.213086, 1.517707, 7.656322], [1.233123, 1.522531, 15.64515], [4.164255, 1.202128, 8.340102], [4.18411, 1.208664, 16.327044], [1.549616, 4.461415, 48.280475], [1.513392, 4.448336, 7.651282], [1.530626, 4.45096, 15.642417], [4.464562, 4.132757, 8.335062], [4.479794, 4.139893, 16.3225], [0.476186, 0.109238, 1.864382], [0.491792, 0.113823, 9.895254], [0.516116, 0.117874, 17.873322], [2.342092, 2.947064, 1.949485], [2.35568, 2.956471, 9.98346], [2.36854, 2.960434, 17.97847], [1.127442, 1.70305, 4.342412], [1.147897, 1.707117, 12.357791], [1.189552, 1.693091, 20.364876], [3.952604, 1.115307, 3.585323], [3.972015, 1.123884, 11.608019], [4.008972, 1.152413, 19.56798], [1.707259, 4.526006, 4.364921], [1.724457, 4.531811, 12.379057], [1.729238, 4.524354, 20.375207], [4.532344, 3.941057, 3.603917], [4.548575, 3.948579, 11.629284], [4.552377, 3.966459, 19.576283], [5.185648, 5.534798, 6.084055], [5.20468, 5.541873, 14.091821], [3.320448, 2.692986, 5.994722], [3.340792, 2.699225, 14.003615], [3.398912, 2.683073, 22.028701], [0.000329, 0.00113, -0.044094], [0.018824, 0.005232, 7.995692], [0.038874, 0.011199, 15.982248], [2.838824, 2.825232, 7.995692], [2.855589, 2.830099, 15.989992], [0.011224, 0.001198, 3.973942], [0.028236, 0.007848, 11.993538], [0.043405, 0.013749, 19.951302], [2.831213, 2.821575, 3.97331], [2.848236, 2.827848, 11.993538], [2.878827, 2.841065, 19.99427], [2.870019, 5.469183, 1.913251], [2.883452, 5.472771, 9.945902], [2.907774, 5.477703, 17.930504], [5.6106, 2.625822, 1.914113], [5.626719, 2.630362, 9.944809], [5.644476, 2.639392, 17.922083], [2.793227, 0.17679, 6.033864], [2.81302, 0.182925, 14.041173], [0.053481, 3.01838, 6.035172], [0.069753, 3.025333, 14.042266], [0.106086, 3.05448, 22.010754], [1.199345, 1.687537, 23.638749], [1.20581, 1.684195, 31.825653], [1.205042, 1.684005, 40.043386], [4.021821, 1.164065, 24.488162], [4.02581, 1.164581, 32.677331], [4.024316, 1.166917, 40.909783], [4.146538, 1.195194, 0.299502], [1.71511, 4.505424, 23.638708], [1.717722, 4.504195, 31.825653], [1.71657, 4.506112, 40.043103], [4.533397, 3.986149, 24.487593], [4.537722, 3.984581, 32.677331], [4.536474, 3.985836, 40.910305], [4.451784, 4.125629, 0.297282], [0.583832, 0.16554, 26.110042], [0.58533, 0.16524, 34.30416], [0.576487, 0.168876, 42.546064], [2.334202, 2.984981, 26.113008], [2.338202, 2.98524, 34.30416], [2.336005, 2.988026, 42.530738], [1.205385, 1.683593, 28.58223], [1.20581, 1.684195, 36.782667], [1.180683, 1.702435, 45.010617], [4.025348, 1.165739, 27.734142], [4.02581, 1.164581, 35.930988], [4.00455, 1.147777, 44.192456], [1.7159, 4.504104, 28.582082], [1.717722, 4.504195, 36.782667], [1.721549, 4.515977, 45.020052], [4.535408, 3.985503, 27.734004], [4.537722, 3.984581, 35.930988], [4.542044, 3.978488, 44.201274], [5.160788, 5.503201, 22.012511], [5.15693, 5.504125, 30.205466], [5.158202, 5.503536, 38.409495], [5.211841, 5.545261, 46.718287], [3.405383, 2.6843, 30.205653], [3.40533, 2.683536, 38.409495], [3.359205, 2.707717, 46.61811], [0.049797, 0.014917, 24.061823], [0.051766, 0.014388, 32.251492], [0.05059, 0.015542, 40.478774], [2.866211, 2.834131, 24.069543], [2.871766, 2.834388, 32.251492], [2.870257, 2.836181, 40.472218], [2.825287, 2.822297, -0.051747], [0.050621, 0.01475, 28.157752], [0.051766, 0.014388, 36.356828], [0.050707, 0.017196, 44.623855], [2.870247, 2.834758, 28.158938], [2.871766, 2.834388, 36.356828], [2.853729, 2.830282, 44.583801], [2.928843, 5.437678, 26.111881], [2.931748, 5.438145, 34.30416], [2.927718, 5.441521, 42.541075], [5.629285, 2.617274, 26.109977], [5.631784, 2.618145, 34.30416], [5.625144, 2.618501, 42.548361], [2.814599, 0.231303, 22.01644], [2.812107, 0.231789, 30.204871], [2.811784, 0.230631, 38.409495], [2.818285, 0.193062, 46.665062], [0.110168, 3.051855, 30.204997], [0.111748, 3.050631, 38.409495], [0.090302, 3.032239, 46.674131]]}}, "run_times": ["r²SCAN relaxation of a strained layer in the DFT code, 4 runs (20 atoms): 40 to 97 s each on 16 vCPUs (AMD EPYC, Intel Xeon).", "r²SCAN bands and permittivity of a strained layer in the DFT code, 2 runs (20 atoms): 160 to 208 s each on 16 vCPUs (Intel Xeon).", "r²SCAN, HSE06, dielectric-dependent hybrid and spin–orbit levels of a strained layer in the DFT code, 2 runs (20 atoms): 143 to 222 s each on 16 vCPUs (AMD EPYC).", "r²SCAN relaxation of the superlattice (120 atoms): 272 s on 16 vCPUs (Intel Xeon)."]}